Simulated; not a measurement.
{"material": "amorphous Hf₇₉Zr₁₄Ta₇ oxide", "family": "amorphous high-κ oxides", "design": {"base": "Hf", "second": "Zr", "second_percent": 14, "third": "Ta", "third_percent": 7, "fourth": null, "fourth_percent": 0, "nitrogen": 0}, "nominal_atomic_percent": {"Hf": 26.03, "O": 67.05, "Ta": 2.31, "Zr": 4.61}, "method": "One cell of this glass, which learned potentials quenched from the melt and DFT then relaxed. One cell's values scatter about the glass's. Springs kept the hot anions from pairing. So fast a quench leaves more disorder than a real glass has, and the composition may really crystallise or unmix. VASP then calculated the cells in r²SCAN+rVV10 at one k-point, without spin. A cell counts as relaxed if no force is over 0.15 eV/Å. A learned potential proposes how the ions follow a strain or a field, and directions in which it slides are pinned. That can leave one cell's modulus a fifth too high. The moduli are Voigt's averages, an upper bound. Neighbours are counted within 1.32 times the cation's usual distance to its three nearest anions, and their means are over the cations. The mean bond length averages each kind of bond's median. The formation energy is from the elements' crystals and molecules, whose runs had their own cutoff and k-meshes, with no correction. The electrons' responses are plain r²SCAN's. The spectrum is of independent electrons on a finer mesh, with the empty bands raised by HSE06's shift. Tauc's line is fitted where α is 30,000 to 200,000 per cm, and no gap is given where it ends well below the cells' lowest transitions. The index is at 633 nm, from ε∞ in a finite field, with that spectrum's dispersion.", "check_against_measurements": {"summary": "Against measurements on dense films and bulk glasses of oxides and oxynitrides, this method's mean error, and its root-mean-square error in a change, were: density 1% low and 5% (45 cases); Young's modulus 18% low and 21% (29 cases); index 1% high and 3% (34 cases); dielectric constant κ 3% low and 37% (76 cases); Tauc gap 13% low and 23% (31 cases, and 1 with no value). Over amorphous materials of all sorts, they were 1% high and 2% for 50 bond lengths, and 1% high and 13% for 53 coordination numbers. No formation energy or thermal conductivity was compared.", "properties": {"density": {"bar": "met", "least_change_taken_as_resolved": "12%"}, "Young's modulus": {"bar": "missed, with an error in a change of 21% (23% among films), against a bar of 11% and 64% for predicting no change", "least_change_taken_as_resolved": "26%"}, "refractive index": {"bar": "missed, with an error in a change of 4.1% among films, against a bar of 3.5% and 19% for predicting no change", "least_change_taken_as_resolved": "7%"}, "dielectric constant κ": {"bar": "missed, with an error in a change of 37% (45% among films), against a bar of 15% and 90% for predicting no change", "least_change_taken_as_resolved": "57%"}, "Tauc gap": {"bar": "missed, with an error in a change of 23%, against a bar of 9% and 39% for predicting no change", "least_change_taken_as_resolved": "26%"}, "mean bond length": {"bar": "missed, with an error in a change of 2.7% among films, against a bar of 2% and 22% for predicting no change", "least_change_taken_as_resolved": "4%"}, "mean coordination number": {"bar": "missed, with an error in a change of 13% (15% among films), against a bar of 10% and 69% for predicting no change", "least_change_taken_as_resolved": "17%"}}}, "atoms_in_the_cell": {"Hf": 26, "O": 67, "Ta": 2, "Zr": 5}, "density_g_per_cm3": 8.892, "youngs_modulus_gpa": 180.161, "mean_coordination": 6.606, "mean_bond_length_angstrom": 2.109, "formation_energy_ev_per_atom": -3.694, "static_dielectric_constant": 18.571, "refractive_index": 2.118, "tauc_gap_ev": 5.162, "bulk_modulus_gpa": 151.866, "shear_modulus_gpa": 69.171, "electronic_dielectric_constant": 4.351, "hse06_gap_between_levels_at_gamma_ev": 4.787, "failures": [], "structure_from_the_learned_potential": {"cubic_cell_side_angstrom": 10.702, "positions_angstrom": {"Hf": [[2.389, 9.673, 2.129], [10.281, 2.605, 6.221], [5.413, 9.645, 0.281], [1.84, 5.167, 4.607], [4.625, 1.493, 2.172], [8.171, 0.629, 0.705], [2.626, 4.057, 7.984], [10.072, 8.611, 1.326], [9.005, 0.113, 4.098], [3.572, 8.744, 7.697], [3.93, 1.057, 8.717], [4.838, 4.562, 0.714], [0.53, 10.125, 8.98], [4.624, 2.581, 5.783], [8.361, 5.234, 7.06], [8.163, 8.674, 9.2], [5.607, 6.259, 8.769], [1.86, 2.351, 0.559], [2.38, 7.355, 10.525], [8.312, 8.314, 6.193], [7.616, 1.161, 7.479], [9.729, 3.514, 2.05], [1.7, 1.643, 3.889], [9.94, 2.408, 9.252], [7.303, 6.657, 1.06], [9.436, 5.97, 4.104]], "O": [[6.327, 0.5, 1.485], [10.648, 1.105, 4.804], [2.405, 10.569, 8.19], [5.655, 1.611, 7.413], [0.202, 4.793, 3.194], [0.431, 3.858, 0.07], [9.209, 2.341, 0.486], [5.292, 7.886, 4.367], [6.497, 5.256, 10.411], [4.432, 10.114, 2.857], [0.617, 6.796, 0.878], [2.645, 8.055, 3.29], [3.475, 6.011, 1.04], [0.636, 3.263, 7.891], [1.299, 3.249, 5.132], [6.452, 7.725, 10.055], [3.905, 7.376, 9.193], [3.936, 4.435, 6.353], [3.685, 8.566, 0.921], [2.845, 2.632, 9.518], [1.626, 8.306, 8.828], [1.968, 8.191, 6.432], [9.435, 4.33, 5.535], [0.444, 9.443, 2.808], [8.696, 3.177, 7.653], [4.514, 9.915, 6.077], [1.463, 5.809, 9.274], [8.283, 1.561, 5.537], [4.231, 4.761, 9.289], [5.951, 3.068, 2.031], [3.18, 2.215, 7.115], [4.786, 9.86, 8.916], [0.654, 6.8, 4.395], [10.127, 0.894, 7.788], [9.957, 8.653, 8.004], [0.679, 1.142, 10.108], [6.388, 5.042, 7.31], [8.639, 1.798, 2.852], [4.236, 0.733, 0.124], [8.289, 4.436, 3.213], [9.033, 7.346, 10.56], [3.615, 2.319, 4.036], [2.226, 10.452, 4.307], [3.728, 5.731, 4.08], [8.911, 7.19, 2.509], [3.541, 3.156, 1.344], [1.287, 9.201, 0.407], [8.784, 10.013, 2.17], [7.345, 9.635, 4.776], [5.816, 5.724, 2.158], [9.706, 6.756, 6.23], [5.822, 1.175, 4.238], [1.633, 5.478, 6.61], [7.51, 6.474, 5.262], [9.848, 9.216, 5.148], [9.587, 9.869, 10.394], [4.852, 7.197, 6.947], [2.525, 0.962, 1.991], [7.631, 7.194, 7.84], [7.145, 10.077, 10.164], [8.082, 1.441, 9.366], [6.134, 8.228, 1.745], [6.051, 3.885, 5.042], [7.674, 9.841, 7.454], [8.955, 5.006, 0.786], [0.679, 2.396, 2.309], [9.721, 5.625, 8.611]], "Ta": [[5.423, 9.81, 4.504], [10.366, 5.638, 10.415]], "Zr": [[1.159, 8.769, 4.706], [7.082, 2.883, 3.676], [0.63, 6.938, 7.593], [4.42, 7.24, 2.553], [5.356, 5.902, 5.5]]}}, "structure_relaxed_by_dft": {"cubic_cell_side_angstrom": 10.684, "positions_angstrom": {"Hf": [[2.387, 9.662, 2.122], [10.265, 2.59, 6.204], [5.4, 9.631, 0.286], [1.852, 5.144, 4.609], [4.616, 1.503, 2.167], [8.157, 0.632, 0.697], [2.618, 4.05, 7.97], [10.063, 8.606, 1.317], [8.997, 0.094, 4.081], [3.568, 8.722, 7.684], [3.918, 1.058, 8.694], [4.848, 4.549, 0.719], [0.514, 10.115, 8.936], [4.617, 2.576, 5.77], [8.339, 5.215, 7.047], [8.137, 8.665, 9.181], [5.598, 6.252, 8.759], [1.853, 2.335, 0.557], [2.375, 7.336, 10.515], [8.297, 8.295, 6.185], [7.607, 1.162, 7.455], [9.714, 3.507, 2.05], [1.697, 1.632, 3.884], [9.919, 2.416, 9.238], [7.302, 6.642, 1.074], [9.434, 5.961, 4.107]], "O": [[6.316, 0.514, 1.483], [10.637, 1.076, 4.804], [2.388, 10.555, 8.163], [5.645, 1.612, 7.407], [0.211, 4.775, 3.196], [0.427, 3.847, 0.086], [9.18, 2.351, 0.482], [5.288, 7.877, 4.363], [6.502, 5.255, 10.393], [4.43, 10.099, 2.833], [0.617, 6.793, 0.893], [2.638, 8.043, 3.282], [3.483, 6.004, 1.036], [0.627, 3.264, 7.878], [1.292, 3.231, 5.135], [6.432, 7.722, 10.04], [3.891, 7.357, 9.176], [3.909, 4.429, 6.327], [3.682, 8.552, 0.916], [2.822, 2.624, 9.488], [1.608, 8.292, 8.827], [1.962, 8.176, 6.428], [9.408, 4.312, 5.518], [0.438, 9.451, 2.814], [8.669, 3.159, 7.632], [4.509, 9.895, 6.081], [1.457, 5.79, 9.272], [8.264, 1.56, 5.508], [4.228, 4.746, 9.276], [5.948, 3.072, 2.033], [3.168, 2.205, 7.091], [4.763, 9.844, 8.911], [0.674, 6.778, 4.397], [10.094, 0.893, 7.749], [9.93, 8.636, 7.971], [0.669, 1.137, 10.078], [6.364, 5.031, 7.297], [8.643, 1.792, 2.848], [4.218, 0.744, 0.127], [8.274, 4.438, 3.206], [9.025, 7.338, 10.54], [3.602, 2.337, 4.015], [2.253, 10.426, 4.295], [3.724, 5.73, 4.067], [8.905, 7.177, 2.505], [3.534, 3.155, 1.326], [1.28, 9.18, 0.415], [8.766, 9.992, 2.16], [7.333, 9.622, 4.766], [5.82, 5.713, 2.165], [9.689, 6.729, 6.217], [5.801, 1.178, 4.242], [1.624, 5.469, 6.605], [7.501, 6.46, 5.256], [9.826, 9.179, 5.133], [9.572, 9.857, 10.361], [4.848, 7.196, 6.935], [2.521, 0.965, 1.991], [7.619, 7.169, 7.832], [7.13, 10.066, 10.151], [8.081, 1.428, 9.344], [6.135, 8.223, 1.751], [6.039, 3.885, 5.034], [7.653, 9.824, 7.445], [8.932, 5.001, 0.795], [0.676, 2.378, 2.307], [9.701, 5.595, 8.595]], "Ta": [[5.411, 9.803, 4.494], [10.344, 5.634, 10.406]], "Zr": [[1.165, 8.753, 4.695], [7.089, 2.879, 3.685], [0.623, 6.92, 7.588], [4.417, 7.232, 2.546], [5.347, 5.894, 5.486]]}}, "run_times": ["melt and quench on the learned potential PET-MAD-S 1.6 (with VASP's single points, to correct its pressure), 6 runs (97 to 101 atoms): 7,517 to 10,479 s each on 4 vCPUs (AMD EPYC).", "r²SCAN+rVV10 relaxation in VASP, 6 runs (97 to 101 atoms): 245 to 722 s each on 16 vCPUs (AMD EPYC, Intel Xeon).", "r²SCAN response to a field in VASP, 4 runs (97 to 100 atoms): 1,256 to 1,735 s each on 16 vCPUs (AMD EPYC, Intel Xeon).", "r²SCAN+rVV10 force constants in VASP, 4 runs (97 to 100 atoms): 619 to 984 s each on 16 vCPUs (AMD EPYC, Intel Xeon).", "r²SCAN+rVV10 elastic constants in VASP, 6 runs (97 to 101 atoms): 954 to 3,969 s each on 16 vCPUs (AMD EPYC).", "HSE06 levels in VASP, 4 runs (97 to 100 atoms): 184 to 336 s each on 16 vCPUs (AMD EPYC, Intel Xeon).", "r²SCAN optical spectrum in VASP, 4 runs (97 to 100 atoms): 634 to 1,009 s each on 16 vCPUs (AMD EPYC, Intel Xeon)."]}